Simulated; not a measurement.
{"formula": "BiSCl", "space_group": "Pnma", "property": "electronic permittivity and Born charges", "method": {"name": "HSE06 perturbation theory, with the ions held, on the structure from r²SCAN+rVV10", "program": "dft", "known_error": "In our tests of HSE06 on 19 crystals without moments, the electronic permittivity was typically 2% from the measured one, and at worst 35% too low."}, "notes": ["Those differ slightly, which adds to the error of any difference between the runs, and can by itself fail a check.", "The indices and the reflectance, at normal incidence, hold well below the gap and above the vibrations, and the polarisability is by Clausius and Mossotti's relation. A single permittivity is a mean over directions, and the single index and the reflectance follow from the mean electronic permittivity. The principal indices are listed lowest first, and the birefringence is their spread.", "Tensors have x along a and y in the plane of a and b, and a Born tensor is that of the atom at its site's listed position, with a row for each direction of the field.", "The structure's stability wasn't tested in HSE06.", "The values leave out spin–orbit coupling.", "The remaining notes are on the crystal's structure and ground state.", "Without spin–orbit coupling, the gap in r²SCAN+rVV10 of a compound of Pb, Bi or Po can be far wider than the real one, as it is in PbTe and Bi₂Te₃.", "With spin–orbit coupling a gap in r²SCAN+rVV10 is usually too narrow, so it needn't be nearer the real one than the gap without."], "values": {"electronic_permittivity": 6.47, "refractive_index": 2.54, "principal_refractive_indices": [2.318, 2.517, 2.776], "birefringence": 0.458, "reflectance_below_the_gap": 0.19, "electronic_polarisability_Å3_per_formula_unit": 11.9, "electronic_permittivity_tensor": [[5.37, 0, 0], [0, 7.71, 0], [0, 0, 6.34]], "born_charges_e": [{"site": "Bi", "mean": 4.17, "tensor": [[2.96, 0, 0.51], [0, 5.62, 0], [1.1, 0, 3.95]]}, {"site": "S", "mean": -2.03, "tensor": [[-1.26, 0, 0.02], [0, -2.79, 0], [0.63, 0, -2.05]]}, {"site": "Cl", "mean": -2.14, "tensor": [[-1.69, 0, 0.64], [0, -2.83, 0], [1.02, 0, -1.9]]}]}, "structure": {"cell": {"a": 7.815, "b": 3.99, "c": 9.898}, "sites": [["Bi", "4c", 0.1394, 0.25, 0.1342], ["S", "4c", 0.3225, 0.25, 0.451], ["Cl", "4c", 0.0175, 0.25, 0.6909]], "relaxed_in": "r²SCAN+rVV10", "starting_structure": "a measured one from the Crystallography Open Database"}, "ground_state": {"method": "r²SCAN+rVV10", "program": "dft", "energy_above_hull_meV_per_atom": 0, "magnetic_order": "none"}, "notes_on_the_results": {"notes": ["The field's first k-mesh was too coarse, so HSE06's response is from a finer one."]}, "run_times": {"this_property": ["HSE06 single point (12 atoms, 16 k-points): 15 s on 16 vCPUs (AMD EPYC).", "HSE06 DFPT permittivity and Born charges with their ground state (12 atoms, 16 k-points): 12 min on 16 vCPUs (AMD EPYC).", "r²SCAN DFPT permittivity and Born charges with their ground state (12 atoms, 16 k-points): 1.8 min on 4 vCPUs (AMD EPYC).", "r²SCAN DFPT permittivity and Born charges with their ground state (12 atoms, 60 k-points, further k-points of its own for the field's response): 34 s on 16 vCPUs (AMD EPYC).", "HSE06 DFPT permittivity and Born charges with their ground state (12 atoms, 72 k-points, further k-points of its own for the field's response): 75 s on 32 vCPUs (AMD EPYC).", "Together these used 4.2 vCPU-hours."]}}